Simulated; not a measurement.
{"formula": "Pd3In2Sb", "space_group": "Cmcm", "property": "optical response and colour of a metal", "method": {"name": "r²SCAN", "program": "dft", "known_error": "In our tests on 21 metals, its reflectance near 633 nm missed the measured one by 4 percentage points in the median, but by 19 to 28 in copper, TiN and AuAl₂, and in an earlier test by 38 in VN."}, "notes": ["The spectrum is that of independent particles, without local fields or spin–orbit coupling. The free electrons' damping isn't calculated, but taken as 0.1 eV. The transitions between bands are smeared by 0.1 eV, and their lifetimes, which would smooth peaks and dips, are left out.", "The lowest plasmon is taken as the first energy at which ε₁ rises through zero with an ε₂ under 2, or under 5 if that zero is sharp. The strongest peak of energy loss can lie far higher. Over 8 eV ε₁ often grazes zero, so the plasmon can be many eV wide, and another zero could have counted. Its energy hasn't been tested against measurement."], "values": {"unscreened_plasma_energy_of_free_electrons_eV": 5.35, "least_unscreened_plasma_energy_over_polarisations_eV": 4.72, "polarisation_of_plasmon_and_onset": "along b", "lowest_plasmon_eV": 11.4, "interband_onset_eV": null, "reflectance_percent": {"450 nm": 56, "550 nm": 59, "633 nm": 62, "650 nm": 62}, "permittivity_at_633_nm": {"ε1": -8.6, "ε2": 12}, "interband_ε2": {"0.5 eV": 99, "0.75 eV": 61, "1 eV": 39, "1.25 eV": 20, "1.5 eV": 13, "2 eV": 11, "3 eV": 9.4, "5 eV": 6.1}, "plasmonic_quality_−ε1/ε2_at_633_nm": 0.72, "colour_CIELAB": {"L*": 81, "a*": 1, "b*": 3, "C*": 3}, "sunlight_absorbed_by_an_opaque_piece_percent": 31, "daylight_through_a_10_nm_film_percent": 31, "width_of_hyperbolic_range_eV": 0.0, "absorption_of_a_small_sphere_in_water_um2_per_um3": {"400 to 700 nm": 19, "700 to 1350 nm": 5.5}, "mean_interband_ε2_from_800_to_2500_nm": 41}, "structure": {"cell": {"a": 12.316, "b": 7.037, "c": 5.599}, "sites": [["Pd", "4a", 0, 0, 0], ["Pd", "8e", 0.3403, 0, 0], ["In", "8g", 0.1722, 0.1616, 0.25], ["Sb", "4c", 0, 0.6764, 0.25]], "relaxed_in": "r²SCAN", "starting_structure": "a calculated one from the Alexandria database"}, "ground_state": {"method": "r²SCAN", "program": "dft", "energy_above_hull_meV_per_atom": 23, "magnetic_order": "none"}, "notes_on_the_results": {"notes": ["A reflectance is a flat surface's at normal incidence, and the colour is that of its mirror reflection in daylight. They and ε are means over polarisations. The film is free-standing, and the sunlight is AM1.5G. The sphere is far smaller than the wavelength, and a value for a range is a mean over photon energy.", "The crystal is so anisotropic that the film is calculated from the whole tensor of ε, and not from its mean. The film's value is the daylight that passes through flat grains which are much wider than the wavelength, averaged over all their orientations, for unpolarised light that falls face on. A single crystal 10 nm thick would pass 29 to 34%, depending on its orientation. A film whose grains are far smaller than its thickness would pass 32%, by Bruggeman's effective medium. We haven't tested either model of the grains against a measured film, and grains of a size between them can give a value outside both.", "The free electrons' plasma energy is 5.35 eV (5.6 along a, 5.7 along b and 4.7 along c). The plasmon is given for light polarised along b, where the crystal conducts best. That polarisation's ε₁ first rises through zero at 8.99 eV, but with an ε₂ of 2.1 that is too damped to count as a plasmon. With such a loss a zero counts only if its width is under a fifth of its energy, and this one's width is 4.72 eV. The lowest zero that is sharp, or has little loss, is the plasmon at 11.40 eV.", "For light polarised along b, the ε₂ of the transitions between bands is already over 1 at 0.3 eV, the lowest energy that is looked at, so no onset is given. A clear window, in which it stays under 1 just above the plasmon, is looked for only where the plasmon lies under 5 eV.", "At 633 nm, by axis, ε is −15 + 13i along a, −15 + 12i along b and 3.8 + 11i along c. Depending on the polarisation, it reflects 74% along a, 74% along b and 38% along c, a contrast of 36 points.", "The absorption of a small sphere of it in water has no strong, clear peak between 0.5 and 5 eV, but rises to 82 μm² per μm³ by 5 eV. The sphere's plasmon needs ε₁ near −3.5 and a small ε₂.", "From 1.66 eV to 3.95 eV, ε₁ is negative for one polarisation and positive for another. But to count as hyperbolic it has to be larger in size than ε₂ in both, and no such range is 0.05 eV wide. Within that stretch it comes nearest at 2.20 eV, where ε is −12 + 11i along a, −11 + 10i along b and 6.2 + 11i along c."]}, "run_times": {"this_property": ["r²SCAN single point with independent-particle optics (12 atoms, 252 k-points, 126-point k-mesh for the optics, 198 bands, k·p interpolation between the k-points): 3.4 min on 4 vCPUs (AMD EPYC)."]}}